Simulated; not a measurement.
{"formula": "Ra2CrF6", "space_group": "Cmce", "property": "magnetic ordering temperature, exchange couplings and magnons", "method": {"name": "r²SCAN+U (U = 1 eV on Cr) fit to collinear orders' energies, with a classical Monte Carlo", "program": "The DFT code and UppASD 6.0.2", "known_error": "On oxides and fluorides with a U it was mostly too low, and came within a quarter of the measured ordering temperature for 7 of 9 in our first test but only 1 of 11 in a second, where it gave 0.1 to 2 times the measured one, and it was far too high for a ferromagnetic iodide."}, "notes": ["These values belong to the calculated collinear order, which may well not be the real one, and another order would have others.", "The couplings are from the energies of collinear orders, with the relaxed crystal held. 15 runs were made, in cells of up to 36 atoms. The k-meshes have 16 to 36 points.", "The Curie–Weiss temperature is much rougher than an ordering temperature, and can have the wrong sign where couplings compete.", "A coupling's neighbours are the number of such pairs that an atom of its first site has, on average.", "With the same couplings, quantum spins S would have mean-field and Curie–Weiss temperatures (S + 1)/S times as large as these classical ones.", "With a U the couplings and magnons may still be too strong. Classical spins order too low, which can hide that in the temperature.", "The values leave out spin–orbit coupling.", "The remaining notes are on the crystal's structure and ground state.", "Nearly all the compounds of Ra from which the hull is built are copies of like elements' compounds, so a missing competing phase is likelier than usual.", "In our tests on five chlorides and bromides, the gap in r²SCAN with a U was up to 1.5 eV too narrow. We have tested no fluoride, whose gap may be several eV too narrow.", "r²SCAN+U can choose the wrong magnetic order, or give one to a crystal that really has none."], "caution": "Some of these results are doubtful; see the notes after them.", "structure": {"cell": {"a": 16.341, "b": 6.031, "c": 6.111}, "sites": [["Ra", "8d", 0.3492, 0, 0], ["Cr", "4a", 0, 0, 0], ["F", "8d", 0.1199, 0, 0], ["F", "8e", 0.25, 0.2482, 0.25], ["F", "8f", 0, 0.2132, 0.6613]], "relaxed_in": "r²SCAN+U (U = 1 eV on Cr)", "starting_structure": "a guess, made by putting other elements into another crystal's structure, with its cell estimated from like compounds, by learned potentials and a fit to DFT's volumes"}, "values": {"curie_temperature_K": 37, "mean_field_temperature_K": 88, "curie_weiss_temperature_K": 88, "model_keeps_the_order": true, "magnon_bandwidth_meV": 23, "mean_spins_with_what_they_induce_μB": {"Cr": 4.0}, "chief_couplings": [{"pair": "Cr–Cr", "distance_Å": 4.29, "neighbours": 4, "J_meV": 5.7}, {"pair": "Cr–Cr", "distance_Å": 6.03, "neighbours": 2, "J_meV": 0.12}, {"pair": "Cr–Cr", "distance_Å": 6.11, "neighbours": 2, "J_meV": 0.13}, {"pair": "Cr–Cr", "distance_Å": 8.59, "neighbours": 2, "J_meV": -0.22}]}, "ground_state": {"method": "r²SCAN+U", "program": "dft", "energy_above_hull_meV_per_atom": 23, "magnetic_order": "ferromagnetic", "kind_of_order_is_decided_in_this_method": false}, "notes_on_the_results": {"notes": ["They are fitted to E = −Σ J e·e over pairs of unit vectors, so a positive J favours parallel spins. There are 6 couplings, out to 8.7 Å, which take in those of longer bonds. Of the couplings, 2 are too small to tell from none, and taken as none. The fit has no separate term for one bond within that reach, at 8.59 Å, so its coupling is either missing or taken in by others. The fit misses the energies by 0.01 meV per spin, where those energies span 23 meV per spin.", "All of one atom's couplings add up to: Cr +22.8 meV.", "In the model this order is stable against every small turn, so no spiral, canting or other order lies lower.", "In one direction its order has next to no stiffness, since its layers or chains are hardly coupled or since couplings cancel, and a lone layer or chain of such spins never quite orders. So the Monte Carlo's figure is only an estimate: the temperature at which the order spreads across the finite sample that was simulated, or across one of its layers. Whether and where the real crystal orders would depend on its anisotropy and on quantum fluctuations, which are left out.", "The magnons are from linear spin-wave theory without anisotropy, and some spins twist almost freely, at least in one direction, so no stiffness is given for the long waves.", "The remaining notes are on the crystal's structure and ground state.", "The lowest calculated mixture of competing phases rests on the fitted energy of Cr, with which that metal's compounds are usually off by 0.1 eV for each of its atoms, and seldom by over 0.3. Alloys and other metal-rich compounds of Cr are left out in r²SCAN+U, and one of them might lower the mixture.", "The magnetic order is undecided, since the lowest states are too close to rank with confidence."]}, "run_times": {"this_property": ["r²SCAN+U single point, 11 runs (36 atoms, spin-polarised): from 45 s to 97 s (both of those: 18 k-points) on 16 vCPUs (Intel Xeon), summing to 12 min.", "r²SCAN+U single point, 4 runs (spin-polarised): from 78 s (18 atoms, 36 k-points) to 2.8 min (36 atoms, 16 k-points) on 4 vCPUs (Intel Xeon), summing to 8.4 min.", "UppASD, classical Heisenberg Monte Carlo temperature scan with the model's ground state and spin waves (2 spins and 10 couplings per cell, supercells of some thousands of spins): 41 s on 16 vCPUs (AMD EPYC).", "Together these used 3.9 vCPU-hours."]}}